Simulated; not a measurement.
{"formula": "Tl2PbZrS4", "space_group": "C2/c", "property": "electronic permittivity and Born charges", "method": {"name": "HSE06 perturbation theory, with the ions held, on the structure from r²SCAN+rVV10", "program": "dft", "known_error": "In our tests of HSE06 on 19 crystals without moments, the electronic permittivity was typically 2% from the measured one, and at worst 35% too low."}, "notes": ["The indices and the reflectance, at normal incidence, hold well below the gap and above the vibrations, and the polarisability is by Clausius and Mossotti's relation. A single permittivity is a mean over directions, and the single index and the reflectance follow from the mean electronic permittivity. The principal indices are listed lowest first, and the birefringence is their spread.", "Tensors have x along a and y in the plane of a and b, and a Born tensor is that of the atom at its site's listed position, with a row for each direction of the field. An element's sites are numbered in the structure's order.", "The structure's stability wasn't tested in HSE06.", "The values leave out spin–orbit coupling.", "The remaining notes are on the crystal's structure and ground state.", "Without spin–orbit coupling, the gap in r²SCAN+rVV10 of a compound of Pb, Bi or Po can be far wider than the real one, as it is in PbTe and Bi₂Te₃.", "With spin–orbit coupling a gap in r²SCAN+rVV10 is usually too narrow, so it needn't be nearer the real one than the gap without."], "caution": "Some of these results are doubtful; see the notes after them.", "structure": {"cell": {"a": 15.431, "b": 8.226, "c": 6.776, "beta": 109.09}, "sites": [["Tl", "8f", 0.2492, 0.1257, 0.2324], ["Pb", "4e", 0, 0.8767, 0.25], ["Zr", "4e", 0, 0.3778, 0.25], ["S", "8f", 0.0971, 0.396, 0.0024], ["S", "8f", 0.107, 0.1606, 0.4651]], "relaxed_in": "r²SCAN+rVV10", "starting_structure": "a measured one from the Crystallography Open Database"}, "values": {"electronic_permittivity": 8.91, "refractive_index": 2.98, "principal_refractive_indices": [2.94, 2.99, 3.024], "birefringence": 0.084, "reflectance_below_the_gap": 0.248, "electronic_polarisability_Å3_per_formula_unit": 35.2, "electronic_permittivity_tensor": [[8.92, 0, -0.07], [0, 9.14, 0], [-0.07, 0, 8.66]], "born_charges_e": [{"site": "Tl", "mean": 2.26, "tensor": [[3.2, -0.18, 0.47], [-0.2, 1.78, 0.13], [0.41, 0.14, 1.8]]}, {"site": "Pb", "mean": 3.83, "tensor": [[2.75, 0, -0.81], [0, 5.05, 0], [-0.78, 0, 3.69]]}, {"site": "Zr", "mean": 5.12, "tensor": [[3.8, 0, -0.38], [0, 5.56, 0], [-0.28, 0, 5.99]]}, {"site": "S1", "mean": -3.34, "tensor": [[-3.24, 0.15, 0.36], [0.12, -3.36, 0.39], [0.48, 0.55, -3.43]]}, {"site": "S2", "mean": -3.39, "tensor": [[-3.24, 0.32, -0.23], [0.39, -3.72, 0.44], [-0.36, 0.59, -3.21]]}]}, "ground_state": {"method": "r²SCAN+rVV10", "program": "dft", "energy_above_hull_meV_per_atom": 0, "magnetic_order": "none"}, "notes_on_the_results": {"notes": ["Those differ slightly, which adds to the error of any difference between the runs, and can by itself fail a check.", "The field's first k-mesh was too coarse, so HSE06's response is from a finer one.", "Where the gap without exact exchange is narrow or closed, as it is here, HSE06's electronic permittivity can be far off. In our test on PbS, as HSE06 relaxed it, it was 24% too low."]}, "run_times": {"this_property": ["HSE06 single point (16 atoms, 16 k-points): 22 s on 16 vCPUs (Intel Xeon).", "HSE06 DFPT permittivity and Born charges with their ground state (16 atoms, 16 k-points): 16 min on 32 vCPUs (Intel Xeon).", "r²SCAN DFPT permittivity and Born charges with their ground state (16 atoms, 16 k-points): 1.9 min on 16 vCPUs (Intel Xeon).", "r²SCAN DFPT permittivity and Born charges with their ground state (16 atoms, 48 k-points, further k-points of its own for the field's response): 53 s on 16 vCPUs (AMD EPYC).", "HSE06 DFPT permittivity and Born charges with their ground state (16 atoms, 48 k-points, further k-points of its own for the field's response): 3.5 min on 32 vCPUs (Intel Xeon).", "Together these used 11 vCPU-hours."]}}